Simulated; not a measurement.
{"formula": "Na6H5Cl", "space_group": "C2/m", "property": "band gap", "method": {"name": "HSE06, without phonons or spin–orbit coupling, but for the values that name the coupling", "program": "dft"}, "notes": ["HSE06's band edges were sought on its k-mesh, at points where the ground state's bands lie at or near their edges, and where its own levels pointed to a narrower gap. So a place that symmetry doesn't fix is usually taken from those bands, and is only rough.", "Coordinates of k are in the reciprocal axes of the conventional cell."], "structure": {"cell": {"a": 6.123, "b": 10.636, "c": 6.092, "beta": 109.39}, "sites": [["Na", "4i", 0.2319, 0, 0.769], ["Na", "8j", 0.2332, 0.18, 0.2448], ["H", "2a", 0, 0, 0], ["H", "4g", 0, 0.3301, 0], ["H", "4h", 0, 0.1669, 0.5], ["Cl", "2d", 0, 0.5, 0.5]], "relaxed_in": "r²SCAN", "starting_structure": "a calculated one from the Alexandria database"}, "values": {"band_gap_eV": 5.14, "gap_type": "indirect", "valence_top_at": "near k = (0.3, 0, 0.3)", "conduction_bottom_at": "zone-boundary point k = (0, 1, 0)", "least_direct_gap_eV": 5.22, "least_direct_gap_at": "near k = (0, 0.67, 0)", "band_gap_with_spin_orbit_eV": 5.14}, "ground_state": {"method": "r²SCAN", "program": "dft", "energy_above_hull_meV_per_atom": 30, "band_gap_eV": 4.67, "magnetic_order": "none"}, "notes_on_the_results": {"notes": ["Spin–orbit coupling doesn't change the gap in r²SCAN on this structure, and so is taken not to change HSE06's."], "on_the_method": {"known_error": "In our tests on ten ionic halides to which it gave 4 to 6 eV, HSE06 was 1.1 to 2.6 eV narrower than the measured band gap."}}, "run_times": {"this_property": ["HSE06 single point with band energies (12 atoms, 3×3×3 k-mesh, bands at 9 k-points): 16 s on 16 vCPUs (Intel Xeon).", "r²SCAN+SOC single point with band energies (12 atoms, 60 k-points, with a search for the band edges over many further k-points): 10 s on 16 vCPUs (Intel Xeon).", "Together these used 6.9 vCPU-minutes.", "Of these, the runs added for a study of the band edges with spin–orbit coupling (methods run: r²SCAN+SOC) used 2.7 vCPU-minutes.", "A calculation may also rest on runs that weren't added for it."]}}